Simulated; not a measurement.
{"formula": "Ba2MgAu4Ga3", "space_group": "P-4m2", "property": "Bader charges", "method": {"name": "r²SCAN, with Bader's analysis of the density", "program": "our DFT code", "known_error": "In our tests on over 100 crystals, our DFT code's and VASP's mean charges of an element differed by 0.01 e in the median, and by about 0.3 e at most, in perchlorates, where our DFT code's match a calculation with all the electrons."}, "notes": ["Sites are numbered by element in the order of the structure's list, and are given only where an element's atoms differ by 0.05 e or more.", "A Bader charge is not an oxidation state: in a salt it's usually smaller, and in an alloy it also counts how the atoms share the space.", "Our own script averages the atoms' charges, and gives any maximum of the density on a bond between two like atoms of a non-metal or metalloid to those atoms.", "Electrons between the atoms, as in an electride, count as an atom's unless the density has a maximum there.", "The values leave out spin–orbit coupling."], "structure": {"cell": {"a": 4.702, "c": 10.545}, "sites": [["Ba", "2g", 0, 0.5, 0.2565], ["Mg", "1a", 0, 0, 0], ["Au", "1c", 0.5, 0.5, 0.5], ["Au", "1d", 0, 0, 0.5], ["Au", "2g", 0, 0.5, 0.8699], ["Ga", "1b", 0.5, 0.5, 0], ["Ga", "2g", 0, 0.5, 0.6182]], "relaxed_in": "r²SCAN", "starting_structure": "a calculated one from the Alexandria database"}, "values": {"mean_charges_e": {"Ba": 1.3, "Mg": 1.47, "Au": -1.22, "Ga": 0.27}, "charges_of_unlike_sites_e": {"Au1": -0.84, "Au2": -0.86, "Au3": -1.6, "Ga1": 0.12, "Ga2": 0.34}, "mean_basin_volumes_Å3": {"Ba": 26.0, "Mg": 7.6, "Au": 29.9, "Ga": 18.0}}, "ground_state": {"method": "r²SCAN", "program": "our DFT code", "energy_above_hull_meV_per_atom": 34, "magnetic_order": "none"}, "run_times": {"this_property": ["Our DFT code, r²SCAN single point with Bader charges (10 atoms, 384 k-points): 49 s on 4 vCPUs (AMD EPYC)."]}}